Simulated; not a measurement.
{"pair": "N–Fe", "atomic_numbers": [7, 26], "series": ["Short-range repulsion between N and another atom", "Short-range repulsion between Fe and another atom"], "about": "The energy of two neutral atoms as they're pushed together, over that of the separate atoms in the same method. It sets how an ion scatters and slows in plasma etching, sputtering and implantation. Each value is that of the lowest electronic state found with the nuclei at rest. A real collision can be too fast to stay in that state, and can eject electrons, and in a solid the neighbours change the last few eV.", "method": "All-electron calculations in PySCF, spin-unrestricted, with scalar relativity (spin-free X2C), Gaussian nuclei, density fitting and no spin–orbit coupling. The basis is Dyall's uncontracted all-electron triple-zeta one, to which we added even-tempered diffuse functions, and d and f functions in its gaps. It has no counterpoise correction. Of the functionals, r²SCAN is the main one, and only ωB97M-V has a term for dispersion.", "search": "At each distance r²SCAN searched the spins and the numbers of filled σ, π, δ and φ orbitals, in the like double-zeta basis, with real orbitals and the symmetry C2v. It moved one electron at a time, tried the neighbouring distances' configurations and orbitals, and tried opposite spins on the two atoms. The other methods ranked up to twelve of its configurations within 2 eV of its lowest, in that basis. Its own lowest few and each of theirs were then run in the triple-zeta basis, where each method gives its lowest. They all start from r²SCAN's orbitals, so they can miss a state that it puts higher or lacks, as where Hartree–Fock would part the two spins further, or slide into another of the same symmetry. No solution's stability was tested, so one may be a saddle point, and too high. For each free atom, up to eight within 2 eV were run in every method. A d-block atom was also run from every high-spin filling of its s and d orbitals, and of their hybrids. Under about 100 eV, Hartree–Fock then made a like search of its own for the pair, and gives the lower of its two results. MP2 and CCSD(T) weren't run on that search's states.", "correlated_methods": "CCSD(T) is unrestricted MP2 in the triple-zeta basis, plus the difference between CCSD(T) and MP2 in the double-zeta one, without its highest empty orbitals. For the pair it's the lowest over the configurations that are lowest in r²SCAN, ωB97M-V or MP2. A run with an amplitude over 0.6 has broken down, and isn't counted, for the pair or for an atom. CCSD(T) also needs the same Hartree–Fock determinant in both bases. So under 100 eV it isn't given where a jump in the difference between their MP2 correlation energies suggests otherwise, as at about 0.2% of points. MP2 and CCSD(T) correlate all 33 electrons.", "formulas": "ZBL, Kr–C and Molière aren't calculations of this pair. They're the general screened Coulomb formulas that simulators of sputtering and implantation use, with the last two on Firsov's screening length, as in SDTrimSP's manual (Mutzke et al., report IPP 2019-02).", "numerical_checks": "A sample of 89 pairs was searched again, about twice as widely. Atoms with open d shells are the hardest to search, and there is one such atom in 39 of those pairs, and two in 14. Of the sample's 1845 distances, the second search was over 0.05 eV lower at 5 (at worst by 0.08 eV, for Mg–La at 2.2 Å, or 4% of its energy of 2.11 eV), and the first at 4 (at worst by 0.12 eV, for Br–Zr at 2 Å, or 7.1% of its energy of -1.67 eV). At 24 test geometries of 12 pairs, a much finer grid, exact integrals on the same density, and dropping fewer nearly dependent functions each moved r²SCAN's repulsion by at most 0.004 eV, and at most 0.7%.", "lab_check": "This sort of pair hasn't been checked against measurements, which we have only for pairs of noble gases. Pairs of noble gases missed our check against 26 curves of 14 pairs, which were fitted to the scattering of fast beams between 1954 and 1974, and mostly come from one review (Leonas, Sov. Phys. Usp. 15, 266 (1973)). At the middles of those curves, from 0.4 to 78 eV, r²SCAN's closest approach is off by a mean 5.4% (the mark was 5%, the signed mean is +3.7% and the worst 13%), CCSD(T)'s by 5.4% and the ZBL formula's by 9.7%. In its changes between pairs, of a mean 0.61 Å, r²SCAN is off by 21% (the mark was a third), with the right sign in 219 of the 222 over 0.1 Å.", "doubts": ["Some of these results are doubtful; see the notes after them."], "free_atoms_in_r²SCAN": {"N": {"spin": 3, "highest_filled_level_eV": -8.89}, "Fe": {"spin": 4, "highest_filled_level_eV": -4.53}}, "energies_eV": [{"distance_Å": 0.125, "r²SCAN": 8952.5, "LDA": 8943.4, "PBE0": 8952.0, "ωB97M-V": 8954.8, "Hartree–Fock": 8959.8, "MP2": 8953.6, "CCSD(T)": 8954.9, "ZBL": 8842.5, "Kr–C": 9051.2, "Molière": 8661.1}, {"distance_Å": 0.15, "r²SCAN": 6508.0, "LDA": 6499.2, "PBE0": 6507.6, "ωB97M-V": 6510.2, "Hartree–Fock": 6514.7, "MP2": 6509.2, "CCSD(T)": 6510.3, "ZBL": 6441.7, "Kr–C": 6610.9, "Molière": 6335.3}, {"distance_Å": 0.2, "r²SCAN": 3713.0, "LDA": 3705.3, "PBE0": 3712.4, "ωB97M-V": 3714.3, "Hartree–Fock": 3717.6, "MP2": 3713.0, "CCSD(T)": 3713.7, "ZBL": 3754.7, "Kr–C": 3892.8, "Molière": 3748.4}, {"distance_Å": 0.25, "r²SCAN": 2286.6, "LDA": 2279.9, "PBE0": 2286.2, "ωB97M-V": 2287.7, "Hartree–Fock": 2290.3, "MP2": 2286.0, "CCSD(T)": 2286.8, "ZBL": 2373.9, "Kr–C": 2497.5, "Molière": 2430.8}, {"distance_Å": 0.3, "r²SCAN": 1503.8, "LDA": 1497.6, "PBE0": 1503.4, "ωB97M-V": 1504.9, "Hartree–Fock": 1507.0, "MP2": 1503.2, "CCSD(T)": 1504.0, "ZBL": 1584.6, "Kr–C": 1693.8, "Molière": 1678.8}, {"distance_Å": 0.35, "r²SCAN": 1042.9, "LDA": 1037.2, "PBE0": 1042.6, "ωB97M-V": 1044.1, "Hartree–Fock": 1046.1, "MP2": 1042.6, "CCSD(T)": 1043.3, "ZBL": 1100.7, "Kr–C": 1194.5, "Molière": 1213.2}, {"distance_Å": 0.4, "r²SCAN": 746.3, "LDA": 741.1, "PBE0": 746.2, "ωB97M-V": 747.7, "Hartree–Fock": 750.2, "MP2": 746.4, "CCSD(T)": 747.4, "ZBL": 788.7, "Kr–C": 867.2, "Molière": 906.7}, {"distance_Å": 0.45, "r²SCAN": 537.7, "LDA": 532.8, "PBE0": 537.5, "ωB97M-V": 538.9, "Hartree–Fock": 542.0, "MP2": 537.8, "CCSD(T)": 539.0, "ZBL": 579.5, "Kr–C": 644.2, "Molière": 695.0}, {"distance_Å": 0.5, "r²SCAN": 385.7, "LDA": 380.8, "PBE0": 385.5, "ωB97M-V": 386.7, "Hartree–Fock": 391.0, "MP2": 385.6, "CCSD(T)": 386.8, "ZBL": 434.7, "Kr–C": 487.6, "Molière": 543.0}, {"distance_Å": 0.6, "r²SCAN": 195.1, "LDA": 191.0, "PBE0": 195.0, "ωB97M-V": 195.7, "Hartree–Fock": 201.1, "MP2": 193.8, "CCSD(T)": 196.0, "ZBL": 257.1, "Kr–C": 292.1, "Molière": 345.6}, {"distance_Å": 0.7, "r²SCAN": 100.6, "LDA": 97.04, "PBE0": 100.6, "ωB97M-V": 101.1, "Hartree–Fock": 106.7, "MP2": 99.2, "CCSD(T)": 101.4, "ZBL": 160.0, "Kr–C": 183.5, "Molière": 228.5}, {"distance_Å": 0.8, "r²SCAN": 53.15, "LDA": 49.85, "PBE0": 53.17, "ωB97M-V": 53.54, "Hartree–Fock": 59.56, "MP2": 51.71, "CCSD(T)": 53.93, "ZBL": 103.5, "Kr–C": 119.6, "Molière": 154.9}, {"distance_Å": 0.9, "r²SCAN": 28.18, "LDA": 25.05, "PBE0": 28.31, "ωB97M-V": 28.56, "Hartree–Fock": 35.11, "MP2": 26.79, "CCSD(T)": 29.02, "ZBL": 68.9, "Kr–C": 80.23, "Molière": 107.0}, {"distance_Å": 1.0, "r²SCAN": 14.24, "LDA": 11.19, "PBE0": 14.51, "ωB97M-V": 14.69, "Hartree–Fock": 21.85, "MP2": 12.89, "CCSD(T)": 15.14, "ZBL": 46.97, "Kr–C": 55.12, "Molière": 74.86}, {"distance_Å": 1.1, "r²SCAN": 6.145, "LDA": 3.137, "PBE0": 6.574, "ωB97M-V": 6.732, "Hartree–Fock": 14.34, "MP2": 4.705, "CCSD(T)": 7.066, "ZBL": 32.65, "Kr–C": 38.59, "Molière": 52.94}, {"distance_Å": 1.2, "r²SCAN": 1.532, "LDA": -1.451, "PBE0": 2.114, "ωB97M-V": 2.271, "Hartree–Fock": 9.317, "MP2": -0.107, "CCSD(T)": 2.413, "ZBL": 23.07, "Kr–C": 27.43, "Molière": 37.76}, {"distance_Å": 1.3, "r²SCAN": -1.098, "LDA": -3.821, "PBE0": -0.258, "ωB97M-V": 0.073, "Hartree–Fock": 6.119, "MP2": -2.802, "CCSD(T)": -0.022, "ZBL": 16.54, "Kr–C": 19.74, "Molière": 27.13}, {"distance_Å": 1.4, "r²SCAN": -2.507, "LDA": -4.773, "PBE0": -1.61, "ωB97M-V": -1.245, "Hartree–Fock": 4.113, "MP2": -3.472, "CCSD(T)": -1.198, "ZBL": 12.02, "Kr–C": 14.35, "Molière": 19.6}], "closest_approach": {"about": "The turning point of a head-on collision with that energy in the centre-of-mass frame, by interpolating each method's energies.", "values": [{"energy_eV": 1, "distance_Å": {"r²SCAN": 1.216, "LDA": 1.139, "PBE0": 1.24, "ωB97M-V": 1.251, "MP2": 1.171, "CCSD(T)": 1.249, "ZBL": 2.325, "Kr–C": 2.316, "Molière": 2.376}, "formulas'_errors_in_%_of_r²SCAN's_distance": {"ZBL": 91.2, "Kr–C": 90.4, "Molière": 95.4}, "of_the_methods_but_Hartree–Fock": {"spread_in_%_of_r²SCAN's_distance": 9.2, "against_ZBL": "all stop the atoms closer together"}}, {"energy_eV": 3, "distance_Å": {"r²SCAN": 1.162, "LDA": 1.102, "PBE0": 1.175, "ωB97M-V": 1.178, "MP2": 1.13, "CCSD(T)": 1.183, "ZBL": 1.882, "Kr–C": 1.924, "Molière": 2.005}, "formulas'_errors_in_%_of_r²SCAN's_distance": {"ZBL": 62.0, "Kr–C": 65.7, "Molière": 72.6}, "of_the_methods_but_Hartree–Fock": {"spread_in_%_of_r²SCAN's_distance": 7.0, "against_ZBL": "all stop the atoms closer together"}}, {"energy_eV": 10, "distance_Å": {"r²SCAN": 1.045, "LDA": 1.012, "PBE0": 1.05, "ωB97M-V": 1.052, "Hartree–Fock": 1.183, "MP2": 1.03, "CCSD(T)": 1.057, "ZBL": 1.459, "Kr–C": 1.517, "Molière": 1.612}, "formulas'_errors_in_%_of_r²SCAN's_distance": {"ZBL": 39.6, "Kr–C": 45.1, "Molière": 54.2}, "of_the_methods_but_Hartree–Fock": {"spread_in_%_of_r²SCAN's_distance": 4.3, "against_ZBL": "all stop the atoms closer together"}}, {"energy_eV": 30, "distance_Å": {"r²SCAN": 0.89, "LDA": 0.875, "PBE0": 0.891, "ωB97M-V": 0.892, "Hartree–Fock": 0.932, "MP2": 0.883, "CCSD(T)": 0.895, "ZBL": 1.124, "Kr–C": 1.173, "Molière": 1.269}, "formulas'_errors_in_%_of_r²SCAN's_distance": {"ZBL": 26.2, "Kr–C": 31.8, "Molière": 42.6}, "of_the_methods_but_Hartree–Fock": {"spread_in_%_of_r²SCAN's_distance": 2.3, "against_ZBL": "all stop the atoms closer together"}}, {"energy_eV": 100, "distance_Å": {"r²SCAN": 0.701, "LDA": 0.695, "PBE0": 0.701, "ωB97M-V": 0.702, "Hartree–Fock": 0.711, "MP2": 0.699, "CCSD(T)": 0.702, "ZBL": 0.808, "Kr–C": 0.844, "Molière": 0.919}, "formulas'_errors_in_%_of_r²SCAN's_distance": {"ZBL": 15.3, "Kr–C": 20.4, "Molière": 31.1}, "of_the_methods_but_Hartree–Fock": {"spread_in_%_of_r²SCAN's_distance": 1.0, "against_ZBL": "all stop the atoms closer together"}}, {"energy_eV": 300, "distance_Å": {"r²SCAN": 0.537, "LDA": 0.534, "PBE0": 0.537, "ωB97M-V": 0.537, "Hartree–Fock": 0.54, "MP2": 0.536, "CCSD(T)": 0.537, "ZBL": 0.569, "Kr–C": 0.595, "Molière": 0.633}, "formulas'_errors_in_%_of_r²SCAN's_distance": {"ZBL": 6.1, "Kr–C": 10.8, "Molière": 18.0}, "of_the_methods_but_Hartree–Fock": {"spread_in_%_of_r²SCAN's_distance": 0.5, "against_ZBL": "all stop the atoms closer together"}}, {"energy_eV": 1000, "distance_Å": {"r²SCAN": 0.3561, "LDA": 0.3553, "PBE0": 0.356, "ωB97M-V": 0.3562, "Hartree–Fock": 0.3566, "MP2": 0.356, "CCSD(T)": 0.3561, "ZBL": 0.364, "Kr–C": 0.3773, "Molière": 0.3826}, "formulas'_errors_in_%_of_r²SCAN's_distance": {"ZBL": 2.2, "Kr–C": 5.9, "Molière": 7.5}, "of_the_methods_but_Hartree–Fock": {"spread_in_%_of_r²SCAN's_distance": 0.3, "against_ZBL": "all stop the atoms closer together"}}, {"energy_eV": 3000, "distance_Å": {"r²SCAN": 0.2211, "LDA": 0.2209, "PBE0": 0.2211, "ωB97M-V": 0.2212, "Hartree–Fock": 0.2213, "MP2": 0.2211, "CCSD(T)": 0.2211, "ZBL": 0.2236, "Kr–C": 0.2284, "Molière": 0.2246}, "formulas'_errors_in_%_of_r²SCAN's_distance": {"ZBL": 1.1, "Kr–C": 3.3, "Molière": 1.6}, "of_the_methods_but_Hartree–Fock": {"spread_in_%_of_r²SCAN's_distance": 0.1, "against_ZBL": "all stop the atoms closer together"}}]}, "momentum_transfer_cross_section": {"about": "The classical scattering integral of 1 − cos θ over the impact area, at that energy in the centre-of-mass frame, by our own quadrature. A calculated curve counts only where it's positive, so the pair's attraction is left out. The nuclear stopping is the energy that the moving atom loses to one at rest, integrated over the impact area, and so is that area times half its loss in a head-on collision. It's for the elements' mean masses, and leaves out electronic stopping.", "values": [{"energy_eV": 100, "area_Å²": {"r²SCAN": 1.82, "LDA": 1.78, "PBE0": 1.81, "ωB97M-V": 1.82, "MP2": 1.8, "CCSD(T)": 1.82, "ZBL": 2.54, "Kr–C": 2.78, "Molière": 3.3}, "formulas'_errors_in_%_of_r²SCAN's_area": {"ZBL": 40.0, "Kr–C": 53.0, "Molière": 81.4}, "nuclear_stopping": {"N on Fe": {"energy_in_the_laboratory_eV": 125, "eV_Å²": {"r²SCAN": 72.9, "ZBL": 102.0}}, "Fe on N": {"energy_in_the_laboratory_eV": 499, "eV_Å²": {"r²SCAN": 290.0, "ZBL": 407.0}}}}, {"energy_eV": 300, "area_Å²": {"r²SCAN": 1.1, "LDA": 1.09, "PBE0": 1.1, "ωB97M-V": 1.1, "MP2": 1.1, "CCSD(T)": 1.1, "ZBL": 1.32, "Kr–C": 1.44, "Molière": 1.68}, "formulas'_errors_in_%_of_r²SCAN's_area": {"ZBL": 19.8, "Kr–C": 30.8, "Molière": 52.6}, "nuclear_stopping": {"N on Fe": {"energy_in_the_laboratory_eV": 375, "eV_Å²": {"r²SCAN": 132.0, "ZBL": 159.0}}, "Fe on N": {"energy_in_the_laboratory_eV": 1496, "eV_Å²": {"r²SCAN": 528.0, "ZBL": 632.0}}}}, {"energy_eV": 1000, "area_Å²": {"r²SCAN": 0.543, "LDA": 0.54, "PBE0": 0.543, "ωB97M-V": 0.544, "MP2": 0.543, "CCSD(T)": 0.543, "ZBL": 0.572, "Kr–C": 0.62, "Molière": 0.669}, "formulas'_errors_in_%_of_r²SCAN's_area": {"ZBL": 5.3, "Kr–C": 14.1, "Molière": 23.3}, "nuclear_stopping": {"N on Fe": {"energy_in_the_laboratory_eV": 1251, "eV_Å²": {"r²SCAN": 218.0, "ZBL": 229.0}}, "Fe on N": {"energy_in_the_laboratory_eV": 4987, "eV_Å²": {"r²SCAN": 868.0, "ZBL": 914.0}}}}, {"energy_eV": 3000, "area_Å²": {"r²SCAN": 0.227, "LDA": 0.226, "PBE0": 0.227, "ωB97M-V": 0.227, "MP2": 0.227, "CCSD(T)": 0.227, "ZBL": 0.234, "Kr–C": 0.248, "Molière": 0.248}, "formulas'_errors_in_%_of_r²SCAN's_area": {"ZBL": 3.2, "Kr–C": 9.5, "Molière": 9.4}, "nuclear_stopping": {"N on Fe": {"energy_in_the_laboratory_eV": 3752, "eV_Å²": {"r²SCAN": 273.0, "ZBL": 282.0}}, "Fe on N": {"energy_in_the_laboratory_eV": 14961, "eV_Å²": {"r²SCAN": 1090.0, "ZBL": 1120.0}}}}]}, "electronic_states": {"about": "In r²SCAN. The screening is the energy as a share of the bare nuclei's repulsion. The spin is the excess of electrons with one spin over those with the other, or 2S. Where S² is well over S(S + 1), the determinant mixes several spin states, and its spin needn't be the true ground state's. Other methods' spins are given where their lowest configuration's differs. A dipole is positive if the second atom's end is. The next configuration's energy is over the lowest's, and is given only where one that was run lies within 1 eV. It has to differ in its numbers of σ, π, δ or φ electrons, or of doubly filled orbitals.", "values": [{"distance_Å": 0.125, "screening": 0.427, "electrons": "15 σ, 14 π, 4 δ", "spin": 3, "S²": 3.75, "highest_filled_level_eV": -5.34, "dipole_D": -0.11, "next_configuration_eV": 0.74, "starts_tried": 9}, {"distance_Å": 0.15, "screening": 0.372, "electrons": "15 σ, 14 π, 4 δ", "spin": 3, "S²": 3.75, "highest_filled_level_eV": -5.22, "dipole_D": 0.21, "next_configuration_eV": 0.55, "starts_tried": 10}, {"distance_Å": 0.2, "screening": 0.283, "electrons": "16 σ, 13 π, 4 δ", "spin": 1, "S²": 0.78, "highest_filled_level_eV": -4.46, "dipole_D": -1.13, "spin_in_other_methods": {"Hartree–Fock": 3}, "next_configuration_eV": 0.12, "starts_tried": 11}, {"distance_Å": 0.25, "screening": 0.218, "electrons": "16 σ, 13 π, 4 δ", "spin": 1, "S²": 0.78, "highest_filled_level_eV": -4.24, "dipole_D": -0.9, "spin_in_other_methods": {"Hartree–Fock": 3}, "next_configuration_eV": 0.37, "starts_tried": 11}, {"distance_Å": 0.3, "screening": 0.172, "electrons": "16 σ, 13 π, 4 δ", "spin": 1, "S²": 0.78, "highest_filled_level_eV": -4.35, "dipole_D": -1.13, "spin_in_other_methods": {"Hartree–Fock": 3}, "next_configuration_eV": 0.23, "starts_tried": 11}, {"distance_Å": 0.35, "screening": 0.139, "electrons": "15 σ, 14 π, 4 δ", "spin": 3, "S²": 3.75, "highest_filled_level_eV": -4.53, "dipole_D": 0.41, "spin_in_other_methods": {"LDA": 1, "PBE0": 1, "ωB97M-V": 1, "CCSD(T)": 1}, "next_configuration_eV": 0.03, "starts_tried": 12}, {"distance_Å": 0.4, "screening": 0.114, "electrons": "15 σ, 14 π, 4 δ", "spin": 3, "S²": 3.75, "highest_filled_level_eV": -4.58, "dipole_D": -0.08, "spin_in_other_methods": {"LDA": 1, "ωB97M-V": 1, "CCSD(T)": 1}, "next_configuration_eV": 0.25, "starts_tried": 12}, {"distance_Å": 0.45, "screening": 0.0923, "electrons": "15 σ, 14 π, 4 δ", "spin": 3, "S²": 3.75, "highest_filled_level_eV": -4.63, "dipole_D": -0.51, "spin_in_other_methods": {"LDA": 1}, "next_configuration_eV": 0.42, "starts_tried": 12}, {"distance_Å": 0.5, "screening": 0.0736, "electrons": "16 σ, 13 π, 4 δ", "spin": 3, "S²": 3.75, "highest_filled_level_eV": -3.78, "dipole_D": -0.78, "spin_in_other_methods": {"LDA": 1, "ωB97M-V": 1, "CCSD(T)": 1}, "next_configuration_eV": 0.2, "starts_tried": 13}, {"distance_Å": 0.6, "screening": 0.0447, "electrons": "17 σ, 12 π, 4 δ", "spin": 1, "S²": 0.75, "highest_filled_level_eV": -3.26, "dipole_D": -2.61, "next_configuration_eV": 0.98, "starts_tried": 7}, {"distance_Å": 0.7, "screening": 0.0269, "electrons": "17 σ, 12 π, 4 δ", "spin": 1, "S²": 0.75, "highest_filled_level_eV": -3.23, "dipole_D": -3.09, "starts_tried": 12}, {"distance_Å": 0.8, "screening": 0.0162, "electrons": "17 σ, 12 π, 4 δ", "spin": 1, "S²": 0.75, "highest_filled_level_eV": -3.39, "dipole_D": -2.84, "starts_tried": 14}, {"distance_Å": 0.9, "screening": 0.00968, "electrons": "17 σ, 12 π, 4 δ", "spin": 1, "S²": 0.75, "highest_filled_level_eV": -3.67, "dipole_D": -2.21, "starts_tried": 14}, {"distance_Å": 1.0, "screening": 0.00543, "electrons": "17 σ, 12 π, 4 δ", "spin": 1, "S²": 0.75, "highest_filled_level_eV": -3.94, "dipole_D": -1.36, "starts_tried": 14}, {"distance_Å": 1.1, "screening": 0.00258, "electrons": "17 σ, 12 π, 4 δ", "spin": 1, "S²": 0.75, "highest_filled_level_eV": -3.91, "dipole_D": -0.44, "spin_in_other_methods": {"Hartree–Fock": 3}, "next_configuration_eV": 0.79, "starts_tried": 15}, {"distance_Å": 1.2, "screening": 0.000701, "electrons": "17 σ, 12 π, 4 δ", "spin": 1, "S²": 0.75, "highest_filled_level_eV": -3.92, "dipole_D": 0.47, "spin_in_other_methods": {"Hartree–Fock": 5}, "next_configuration_eV": 0.25, "starts_tried": 35}, {"distance_Å": 1.3, "screening": -0.000545, "electrons": "17 σ, 13 π, 3 δ", "spin": 3, "S²": 3.77, "highest_filled_level_eV": -4.45, "dipole_D": 1.65, "spin_in_other_methods": {"LDA": 1, "Hartree–Fock": 5, "MP2": 1, "CCSD(T)": 1}, "next_configuration_eV": 0.21, "starts_tried": 39}, {"distance_Å": 1.4, "screening": -0.00134, "electrons": "17 σ, 13 π, 3 δ", "spin": 3, "S²": 3.82, "highest_filled_level_eV": -4.69, "dipole_D": 2.38, "spin_in_other_methods": {"LDA": 1, "Hartree–Fock": 5, "MP2": 1}, "next_configuration_eV": 0.33, "starts_tried": 44}]}, "convergence_with_the_basis": [{"distance_Å": 0.2, "r²SCAN_eV": {"double_zeta": 3731.4, "triple_zeta": 3713.0, "quadruple_zeta": 3712.4}, "triple_over_quadruple_in_%": 0.0}, {"distance_Å": 0.5, "r²SCAN_eV": {"double_zeta": 392.7, "triple_zeta": 385.7, "quadruple_zeta": 385.1}, "triple_over_quadruple_in_%": 0.2}, {"distance_Å": 0.9, "r²SCAN_eV": {"double_zeta": 29.4, "triple_zeta": 28.18, "quadruple_zeta": 28.09}, "triple_over_quadruple_in_%": 0.3}, {"distance_Å": 1.2, "r²SCAN_eV": {"double_zeta": 1.811, "triple_zeta": 1.532, "quadruple_zeta": 1.503}, "triple_over_quadruple_in_%": 2.0}], "against_VASP": {"about": "How close VASP's PAW files can come. These are other runs than those above: r²SCAN without spin and with Fermi smearing of 0.3 eV, for the pair and its atoms, so that both codes treat spin and occupations alike. The values are free energies. VASP had its PBE-made files, a cubic box of 11 Å and the stated cutoff. Its error is against PySCF with all electrons, and includes those of its frozen cores, its overlapping spheres, its cutoff and its box, and that of PySCF's basis. The box's reached 3.5% in tests with Cs, at 3 eV. VASP's error is given as a percentage only where the all-electron repulsion is over 3 eV. A null is a run that didn't converge or finish, as VASP's may not where its spheres overlap far.", "values": [{"distance_Å": 0.6, "all_electrons_eV": 189.1, "VASP_eV": {"N and Fe at 400 eV": 175.3, "N and Fe_pv at 400 eV": 251.5, "N_h_GW and Fe_sv_GW at 900 eV": 212.9}, "error_in_%": {"N and Fe at 400 eV": -7.3, "N and Fe_pv at 400 eV": 33.0, "N_h_GW and Fe_sv_GW at 900 eV": 12.6}}, {"distance_Å": 0.7, "all_electrons_eV": 94.68, "VASP_eV": {"N and Fe at 400 eV": 102.1, "N and Fe_pv at 400 eV": 136.7, "N_h_GW and Fe_sv_GW at 900 eV": 107.2}, "error_in_%": {"N and Fe at 400 eV": 7.8, "N and Fe_pv at 400 eV": 44.4, "N_h_GW and Fe_sv_GW at 900 eV": 13.2}}, {"distance_Å": 0.8, "all_electrons_eV": 47.23, "VASP_eV": {"N and Fe at 400 eV": 58.39, "N and Fe_pv at 400 eV": 72.73, "N_h_GW and Fe_sv_GW at 900 eV": 53.07}, "error_in_%": {"N and Fe at 400 eV": 23.6, "N and Fe_pv at 400 eV": 54.0, "N_h_GW and Fe_sv_GW at 900 eV": 12.4}}, {"distance_Å": 0.9, "all_electrons_eV": 22.26, "VASP_eV": {"N and Fe at 400 eV": 31.36, "N and Fe_pv at 400 eV": 37.01, "N_h_GW and Fe_sv_GW at 900 eV": 24.62}, "error_in_%": {"N and Fe at 400 eV": 40.9, "N and Fe_pv at 400 eV": 66.2, "N_h_GW and Fe_sv_GW at 900 eV": 10.6}}, {"distance_Å": 1.0, "all_electrons_eV": 8.286, "VASP_eV": {"N and Fe at 400 eV": 14.35, "N and Fe_pv at 400 eV": 16.38, "N_h_GW and Fe_sv_GW at 900 eV": 9.15}, "error_in_%": {"N and Fe at 400 eV": 73.2, "N and Fe_pv at 400 eV": 97.7, "N_h_GW and Fe_sv_GW at 900 eV": 10.4}}, {"distance_Å": 1.1, "all_electrons_eV": 0.125, "VASP_eV": {"N and Fe at 400 eV": 3.739, "N and Fe_pv at 400 eV": 4.247, "N_h_GW and Fe_sv_GW at 900 eV": 0.441}}, {"distance_Å": 1.2, "all_electrons_eV": -4.575, "VASP_eV": {"N and Fe at 400 eV": -2.575, "N and Fe_pv at 400 eV": -2.605, "N_h_GW and Fe_sv_GW at 900 eV": -4.44}}, {"distance_Å": 1.3, "all_electrons_eV": -7.071, "VASP_eV": {"N and Fe at 400 eV": -6.022, "N and Fe_pv at 400 eV": -6.159, "N_h_GW and Fe_sv_GW at 900 eV": -7.0}}, {"distance_Å": 1.4, "all_electrons_eV": -8.169, "VASP_eV": {"N and Fe at 400 eV": -7.637, "N and Fe_pv at 400 eV": -7.744, "N_h_GW and Fe_sv_GW at 900 eV": -8.129}}, {"distance_Å": 1.5, "all_electrons_eV": -8.408, "VASP_eV": {"N and Fe at 400 eV": -8.141, "N and Fe_pv at 400 eV": -8.199, "N_h_GW and Fe_sv_GW at 900 eV": -8.385}}, {"distance_Å": 1.6, "all_electrons_eV": -8.142, "VASP_eV": {"N and Fe at 400 eV": -8.005, "N and Fe_pv at 400 eV": -8.032, "N_h_GW and Fe_sv_GW at 900 eV": -8.13}}, {"distance_Å": 1.8, "all_electrons_eV": -6.924, "VASP_eV": {"N and Fe at 400 eV": -6.876, "N and Fe_pv at 400 eV": -6.885, "N_h_GW and Fe_sv_GW at 900 eV": -6.918}}]}, "notes_on_the_results": {"doubts": ["At 1, 1.1, 1.2, 1.3, 1.4 Å MP2 is over 1.5 eV and over 10% from CCSD(T), so its second order isn't enough there."]}, "run_times": ["a free atom's levels in PySCF, in r²SCAN and then Hartree–Fock, to choose its frozen core, 2 runs (1 atoms): 2 to 9 s each on 16 vCPUs (AMD EPYC).", "all-electron runs of a free atom in PySCF: a search of its configurations in r²SCAN, and then LDA, PBE0, ωB97M-V, Hartree–Fock, MP2 and CCSD(T), 2 runs (1 atoms): 9 to 132 s each on 16 vCPUs (AMD EPYC).", "all-electron runs of the pair at each distance in PySCF: a search of its configurations in r²SCAN, and then LDA, PBE0, ωB97M-V, Hartree–Fock, MP2 and CCSD(T) (2 atoms): 4,423 s on 16 vCPUs (AMD EPYC).", "a search of the pair's configurations, in all-electron Hartree–Fock in PySCF (2 atoms): 202 s on 16 vCPUs (AMD EPYC).", "all-electron runs of a free atom in PySCF, from each high-spin filling of its s and d orbitals: r²SCAN, LDA, PBE0, ωB97M-V, Hartree–Fock, MP2 and CCSD(T) (1 atoms): 222 s on 16 vCPUs (Intel Xeon).", "all-electron r²SCAN single points without spin in PySCF, of the pair and its atoms (2 atoms): 76 s on 16 vCPUs (AMD EPYC)."]}